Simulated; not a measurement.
{"formula": "Na3RuH7", "space_group": "P4_2/mnm", "property": "Seebeck coefficient against doping and temperature", "of": {"carriers": "electrons"}, "method": {"name": "Boltzmann equation at a constant relaxation time, on HSE06's bands with spin–orbit coupling, as our own script fitted them to its levels and r²SCAN's", "program": "The DFT code and BoltzTraP2 26.3.1", "known_error": "In our only tests with gaps over 1 eV in r²SCAN, on three oxides and TiCoSb, whose gaps reach 2.2 eV, it fell short of all 14 measured coefficients, typically by a third. Our checks add no k-points between the lines that a note describes, so a value can occasionally be off by several times what they show, above all where many bands cross near an edge, as in a supercell."}, "notes": ["Each mass is that of one parabolic band with as many electrons and the same conductivity or Seebeck coefficient.", "The values without an axis are for grains of all orientations side by side.", "While one sign of carrier conducts, the coefficient depends on how the relaxation time changes with energy, and not on its length. The second set of values has scattering in proportion to the density of states, which in doped crystals missed measurements by more, nearly always falling short, and sometimes had the wrong sign.", "The highest power factor is sought among the dopings of 10¹⁷ to 10²¹ per cm³ that give the coefficient the carriers' own sign, and leave the Fermi level within 0.5 eV of the gap.", "Doping only moves the Fermi level in the static crystal's bands, which is crude at 10²¹ per cm³. Phonon drag and polarons are left out, and whether the crystal can be so doped or so heated isn't calculated.", "The remaining notes are on the crystal's structure and ground state.", "The gap in r²SCAN is typically 20 to 30% too narrow, by our tests."], "values": {"net_doping_per_cm3": [1e+18, 1e+19, 1e+20, 1e+21], "seebeck_coefficient_microvolt_per_K": {"300 K": [-555, -357, -167, -34], "600 K": [-629, -431, -235, -69], "900 K": [-672, -473, -277, -98]}, "seebeck_coefficient_with_scattering_by_density_of_states_microvolt_per_K": {"300 K": [-518, -322, -145, -11], "600 K": [-598, -400, -206, -29], "900 K": [-636, -438, -241, -58]}, "seebeck_coefficient_by_axis_microvolt_per_K": {"a": {"300 K": [-555, -358, -167, -33], "600 K": [-627, -429, -233, -63], "900 K": [-667, -469, -272, -89]}, "c": {"300 K": [-549, -353, -172, -41], "600 K": [-647, -449, -256, -111], "900 K": [-713, -515, -320, -157]}}, "conductivity_over_relaxation_time_1e18_per_ohm_m_s": {"300 K": [0.036, 0.36, 3.5, 29], "600 K": [0.034, 0.34, 3.3, 28], "900 K": [0.031, 0.31, 3.1, 26]}, "conductivity_over_relaxation_time_by_axis_1e18_per_ohm_m_s": {"a": {"300 K": [0.049, 0.49, 4.8, 40], "600 K": [0.046, 0.46, 4.5, 37], "900 K": [0.042, 0.42, 4.1, 33]}, "c": {"300 K": [0.0088, 0.087, 0.83, 9.2], "600 K": [0.0087, 0.086, 0.87, 9.6], "900 K": [0.0091, 0.092, 0.92, 10]}}, "fermi_level_above_the_conduction_band_bottom_eV": {"300 K": [-0.1, -0.04, 0.03, 0.24], "600 K": [-0.26, -0.14, -0.01, 0.22], "900 K": [-0.43, -0.25, -0.06, 0.2]}, "conductivity_mass_in_electron_masses": {"300 K": [0.79, 0.79, 0.81, 0.96], "600 K": [0.84, 0.84, 0.85, 1.0], "900 K": [0.91, 0.91, 0.92, 1.1]}, "seebeck_mass_in_electron_masses": {"300 K": [1.6, 1.6, 1.5, 1.1], "600 K": [1.4, 1.4, 1.4, 1.2], "900 K": [1.3, 1.3, 1.3, 1.2]}, "highest_power_factor_over_relaxation_time_1e10_W_per_m_K2_s": {"300 K": 9.8, "600 K": 21, "900 K": 31}, "doping_at_that_power_factor_per_cm3": {"300 K": 1e+20, "600 K": 2e+20, "900 K": 4e+20}, "seebeck_coefficient_at_that_power_factor_microvolt_per_K": {"300 K": -155, "600 K": -163, "900 K": -167}, "gap_of_these_bands_eV": 3.96}, "structure": {"cell": {"a": 9.477, "c": 5.244}, "sites": [["Na", "4f", 0.1158, 0.1158, 0], ["Na", "8i", 0.2003, 0.4663, 0], ["Ru", "4g", 0.2018, 0.7982, 0], ["H", "4g", 0.3248, 0.6752, 0], ["H", "8i", 0.0688, 0.6747, 0], ["H", "8j", 0.2577, 0.2577, 0.207], ["H", "8j", 0.3955, 0.3955, 0.3027]], "relaxed_in": "r²SCAN", "starting_structure": "a measured one, of the deuterated compound, from the Crystallography Open Database"}, "ground_state": {"method": "r²SCAN", "program": "dft", "energy_above_hull_meV_per_atom": 0, "magnetic_order": "none"}, "notes_on_the_results": {"notes": ["The bands are r²SCAN's, corrected by a fit to HSE06's own levels at 35 k-points. Near the edges the fit misses a point that is left out of it by about 4 meV, on average.", "The bands have a gap of 3.96 eV, against a gap of 2.87 eV in r²SCAN with spin–orbit coupling.", "Within 0.3 eV of their bottom, the conduction bands have minima at a point near k = (0, 0, 0.29) (2 valleys). Here k is in the reciprocal axes of the conventional cell. Valleys with a barrier of under 15 meV between them count as one. Where two bands cross, the interpolation can make the crossing look like a valley.", "The sums count the calculated bands' states within 1.2 eV of the band edges, with BoltzTraP2's limit on the Fermi function's argument (fd._FD_XMAX) set to 60. For the second set, our script finds the mean squared velocity at each energy in bins of 0.005 meV, on up to eight randomly shifted k-meshes.", "BoltzTraP2 interpolated the bands from 650 k-points that symmetry leaves distinct, and misses further points near the edges by about 1 meV. The crystal's lattice planes lie up to 9.5 Å apart, so each k-point near a band edge was put on a line of 16 across the zone, at right angles to those planes. As a check, the sums were repeated with lines of half as many, with other random shifts. That changes the given tables of Seebeck coefficients and conductivities by 4% or less, with a coefficient's size taken as at least 86 μV/K and at most 500."]}, "run_times": {"this_property": ["r²SCAN+SOC single point with band energies, 6 runs (44 atoms, 24 k-points): from 20 s (bands at 4 k-points) to 99 s (bands at 77 k-points) on 16 vCPUs (Intel Xeon), summing to 4.2 min.", "Gaussian-process model of a hybrid's correction to the bands, 3 runs: 2 s each on 4 vCPUs (AMD EPYC), summing to 6 s.", "HSE06+SOC single point with band energies, 3 runs (44 atoms, 8 k-points, light settings): from 2.7 min (bands at 9 k-points) to 4.2 min (bands at 12 k-points) on 32 vCPUs (Intel Xeon), summing to 9.8 min.", "r²SCAN+SOC single point with band energies, 7 runs (44 atoms, 24 k-points, bands at 75 k-points): 71 s to 3.4 min each on 16 vCPUs (Intel Xeon), summing to 16 min.", "BoltzTraP2, band interpolation and Boltzmann transport, 2 runs (44 atoms, 15 bands): 17 s (650 irreducible k-points) and 18 s (328 irreducible k-points) on 4 vCPUs (AMD EPYC).", "BoltzTraP2, band interpolation and search for valleys (44 atoms, 15 bands, 131 irreducible k-points): 3 s on 4 vCPUs (AMD EPYC).", "Together these used 11 vCPU-hours."]}}